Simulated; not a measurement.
{"formula": "NaNbOBr4", "space_group": "C2", "property": "Bader charges", "method": {"name": "r²SCAN+rVV10, with Bader's analysis of the density", "program": "our DFT code", "known_error": "In our tests on over 100 crystals, our DFT code's and VASP's mean charges of an element differed by 0.01 e in the median, and by about 0.3 e at most, in perchlorates, where our DFT code's match a calculation with all the electrons."}, "notes": ["A Bader charge is not an oxidation state: in a salt it's usually smaller, and in an alloy it also counts how the atoms share the space.", "Our own script averages the atoms' charges, and gives any maximum of the density on a bond between two like atoms of a non-metal or metalloid to those atoms.", "The remaining notes are on the crystal's structure and ground state.", "The gap of a halide in r²SCAN+rVV10 is typically 25 to 35% too narrow, by our tests."], "structure": {"cell": {"a": 13.298, "b": 3.926, "c": 7.221, "beta": 106.86}, "sites": [["Na", "2a", 0, 0, 0], ["Nb", "2b", 0, 0.4455, 0.5], ["O", "2b", 0, 0.9939, 0.5], ["Br", "4c", 0.1362, 0.5049, 0.3142], ["Br", "4c", 0.1437, 0.5073, 0.8199]], "relaxed_in": "r²SCAN+rVV10", "starting_structure": "a calculated one from the Open Quantum Materials Database"}, "values": {"mean_charges_e": {"Na": 0.9, "Nb": 2.44, "O": -1.07, "Br": -0.57}, "mean_basin_volumes_Å3": {"Na": 10.5, "Nb": 11.1, "O": 14.7, "Br": 36.0}}, "ground_state": {"method": "r²SCAN+rVV10", "program": "our DFT code", "energy_above_hull_meV_per_atom": 23, "magnetic_order": "none"}, "run_times": {"this_property": ["Our DFT code, r²SCAN+rVV10 single point with Bader charges (7 atoms, 225 k-points): 36 s on 4 vCPUs (Intel Xeon)."]}}